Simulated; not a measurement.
{"formula": "Sr3FeRhO6", "space_group": "R-3c", "property": "lattice thermal conductivity", "of": {"temperature_K": 300}, "method": {"name": "the phonons' Boltzmann equation with three-phonon, four-phonon and isotope scattering but none by spins, and wave-like tunnelling between branches, on forces from r²SCAN+U", "program": "The DFT code, phono3py 4.13 and FourPhonon 1.3, with our own scripts for the force constants", "known_error": "In our test of r²SCAN near 300 K on 44 crystals that are bonded in three dimensions, it lay typically 13% above single crystals' measured values and 50% above polycrystals', and one in ten was off by a factor of 2. None of those was a metal or a magnet, or held hydrogen."}, "notes": ["The crystal is taken as perfectly ordered, and any mixing of its elements on one kind of site, as in a solid solution, would usually lower the conductivity, and greatly if their masses differ widely.", "The conductivity is a mean over directions, for the perfect lattice as it is at 0 K, whether or not that survives to this temperature.", "The force constants were fitted to the forces in 64 randomly displaced supercells, with Born charges found by perturbation theory with PBEsol+U, on the crystal as relaxed in that, with a U of 3.5 eV on Fe.", "The forces are those of the ferromagnetic state that was calculated, at 0 K. Heat that the spins carry is left out, and so is their scattering of phonons. That scattering would lower the lattice's part, above all where the spins are disordered. In our test at 300 K, MnF₂, MnO and MnTe, and NiO and Fe₂O₃ with a U, came out at 0.7 to 1.4 times their measured conductivities, but Cr₂O₃ at 3.4 times.", "The strongest bonds set the cubic forces' share, which says little of a loosely held atom.", "The carriers' medians are weighted by the heat that each mode carries, and that of the free path needn't be the product of the other two. These medians follow whichever modes still carry the heat, so more scattering can raise them.", "Branches are counted from the lowest at each wavevector.", "The phonons' mesh has 375 wavevectors, and a listed mode's share of the heat is that of all its equivalent wavevectors together. The modes nearest Γ also stand for the longer waves that the mesh misses, so their shares, and those of the lowest frequencies, depend on the mesh.", "Tunnelling between branches is in the conductivity, and is left out of the shares of the heat and of the medians.", "The heat capacity and the diffusivity too are the vibrations' alone.", "Wavevectors q are in the reciprocal axes of the conventional cell.", "The remaining notes are on the crystal's structure and ground state.", "In our tests on oxides, the gap in r²SCAN with a U missed measured ones by 0.5 eV on average, and was about as often too wide as too narrow.", "r²SCAN+U can choose the wrong magnetic order, or give one to a crystal that really has none."], "caution": "The crystal's structure or ground state is in some doubt; see the notes after the results.", "structure": {"cell": {"a": 9.599, "c": 10.982}, "sites": [["Sr", "18e", 0.3702, 0, 0.25], ["Fe", "6a", 0, 0, 0.25], ["Rh", "6b", 0, 0, 0], ["O", "36f", 0.0198, 0.1704, 0.3786]], "relaxed_in": "r²SCAN+U (U = 2.5 eV on Fe)", "starting_structure": "a guess, made by putting other elements into another crystal's structure, and relaxing or resizing it with learned potentials"}, "values": {"conductivity_W_per_m_K": 5.6, "conductivity_by_axis_W_per_m_K": {"a": 4.6, "b": 4.6, "c": 7.6}, "isotopically_pure_conductivity_W_per_m_K": 5.6, "conductivity_in_100_nm_grains_W_per_m_K": 4.3, "conductivity_by_axis_within_one_100_nm_grain_W_per_m_K": {"a": 3.3, "b": 3.3, "c": 6.2}, "frequency_below_which_heat_is_carried_in_100_nm_grains_cm-1": {"50%": 94, "90%": 253}, "percent_of_heat_by_the_lowest_three_branches_in_100_nm_grains": 55, "lattice_thermal_diffusivity_mm2_per_s": 2.2, "isochoric_heat_capacity_MJ_per_m3_K": 2.57, "heat_carriers": {"median_free_path_nm": 21, "median_speed_km_per_s": 3.2, "median_lifetime_ps": 6.1, "percent_of_heat_capacity_that_carries_half_the_heat": 1.2}, "frequency_below_which_heat_is_carried_cm-1": {"50%": 78, "90%": 237}, "percent_of_heat_by_frequency_cm-1": {"0 to 50": 30, "50 to 100": 35, "100 to 150": 13, "150 to 200": 7, "200 to 250": 7, "250 to 300": 4, "over 300": 4}, "percent_of_heat_by_branch": {"1": 18, "2": 23, "3": 24, "4": 3, "5": 1, "6": 1, "7 to 66": 30}, "modes_that_carry_the_most_heat": [{"branch": 3, "at": "q = (1/5, 0, 0)", "equivalent_wavevectors": 6, "frequency_cm-1": 48, "speed_km_per_s": 5.9, "lifetime_ps": 21, "percent_of_heat": 6.6}, {"branch": 2, "at": "q = (1/5, 0, 0)", "equivalent_wavevectors": 6, "frequency_cm-1": 27, "speed_km_per_s": 3.4, "lifetime_ps": 31, "percent_of_heat": 3.2}, {"branch": 3, "at": "q = (0, 0, 1/5)", "equivalent_wavevectors": 2, "frequency_cm-1": 40, "speed_km_per_s": 6.4, "lifetime_ps": 30, "percent_of_heat": 2.8}, {"branch": 2, "at": "q = (1/5, 0, 1/5)", "equivalent_wavevectors": 6, "frequency_cm-1": 37, "speed_km_per_s": 3.7, "lifetime_ps": 26, "percent_of_heat": 2.6}, {"branch": 2, "at": "q = (0, 1/5, 1/5)", "equivalent_wavevectors": 6, "frequency_cm-1": 38, "speed_km_per_s": 3.7, "lifetime_ps": 26, "percent_of_heat": 2.5}, {"branch": 3, "at": "q = (0, 1/5, 1/5)", "equivalent_wavevectors": 6, "frequency_cm-1": 57, "speed_km_per_s": 5.5, "lifetime_ps": 11, "percent_of_heat": 2.4}, {"branch": 3, "at": "q = (1/5, 0, 1/5)", "equivalent_wavevectors": 6, "frequency_cm-1": 60, "speed_km_per_s": 5.6, "lifetime_ps": 10, "percent_of_heat": 2.3}, {"branch": 1, "at": "q = (1/5, 0, 0)", "equivalent_wavevectors": 6, "frequency_cm-1": 25, "speed_km_per_s": 3.1, "lifetime_ps": 28, "percent_of_heat": 2.3}], "heat_capacity_weighted_anharmonic_linewidth_percent_of_frequency": 2.1, "cubic_forces_at_classical_thermal_displacements_percent_of_harmonic": 15, "four_phonon_percent_of_heat_carrying_phonons_scattering": 5, "tunnelling_percent_of_conductivity": 10}, "ground_state": {"method": "r²SCAN+U", "program": "dft", "energy_above_hull_meV_per_atom": 0, "magnetic_order": "ferromagnetic", "kind_of_order_is_decided_in_this_method": false}, "notes_on_the_results": {"notes": ["The conductivity would be 5% higher without four-phonon scattering, and 1% higher in the relaxation-time approximation.", "Our own correction for the longest sound waves, which phono3py's mesh samples poorly, gives 11% of the conductivity.", "The grains' walls are taken to scatter every phonon. The conductivity in grains includes 0.57 W/(m K) of tunnelling, which was calculated again with the walls' scattering added to the modes' widths. The values by axis within one grain include tunnelling.", "Tunnelling isn't calculated again for the mean values without four-phonon scattering and with one isotope of each element, but is held at 0.57 W/(m K).", "By the fitted force constants, the lowest optical mode at Γ is 111 cm⁻¹, with 96% of its kinetic energy on Sr; and the lowest mode of the waves that double the cell, at q = (1/2, 0, 1/2), is 76 cm⁻¹, moving the atoms mostly perpendicular to c, with 58% of its kinetic energy on Sr, 16% on O, 15% on Rh and 10% on Fe. A mode can be low because its atoms are heavy, so these shares needn't show which atom is held most loosely.", "A separate calculation of its harmonic spectrum, by frozen waves, found no imaginary mode at its own wavevectors.", "The remaining notes are on the crystal's structure and ground state.", "The magnetic order is undecided, since the lowest states are too close to rank with confidence.", "The gap depends on the order: in r²SCAN+U and on the same k-points, another state, with opposed spins and no net moment, has a gap that is 0.13 eV wider."]}, "run_times": {"this_property": ["Drawing of randomly displaced supercells: 2 s on 4 vCPUs (AMD EPYC).", "r²SCAN+U single point, 68 runs (spin-polarised): from 15 s (88 atoms, 4 k-points) to 99 s (110 atoms, 9 k-points) on 16 vCPUs (AMD EPYC), summing to 51 min.", "PBEsol+U single point, 2 runs (22 atoms, spin-polarised): 14 s (54 k-points) and 28 s (128 k-points) on 4 vCPUs (AMD EPYC).", "PBEsol+U relaxation (22 atoms, 54 k-points, spin-polarised, 5 steps): 13 s on 16 vCPUs (AMD EPYC).", "PBEsol+U single point with band energies, 2 runs (22 atoms, 128 k-points, spin-polarised): 13 s (bands at 20 k-points) and 18 s (bands at 42 k-points) on 16 vCPUs (AMD EPYC).", "PBEsol+U DFPT permittivity and Born charges with their ground state (22 atoms, 108 k-points, further k-points of its own for the field's response, spin-polarised): 1.9 min on 16 vCPUs (AMD EPYC).", "phono3py and FourPhonon, phonon Boltzmann transport with three-phonon scattering and randomly sampled four-phonon processes, after a fit of force constants to given forces (22 atoms, 375 three-phonon q-points): 18 min on 16 vCPUs (AMD EPYC).", "Together these used 19 vCPU-hours."]}}